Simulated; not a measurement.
{"formula": "ScAl5", "space_group": "Cmmm", "property": "plasma frequency and Fermi velocity", "method": {"name": "r²SCAN", "program": "The DFT code and BoltzTraP2 26.3.1", "known_error": "In our tests on 28 metals, its plasma frequencies missed the measured ones by 13% in the median and were mostly too high, most of all in the magnets Fe and FeSn, at 1.7 and 2.6 times the measured."}, "notes": ["BoltzTraP2 interpolated the bands from 2299 irreducible k-points. The sums over the Fermi surface are at 300 K, without spin–orbit coupling. The plasma frequency is Drude's, unscreened. All electrons are taken to have one mean free path λ, which isn't calculated. Correlations that make electrons heavier are left out."], "structure": {"cell": {"a": 4.066, "b": 12.165, "c": 4.082}, "sites": [["Sc", "2a", 0, 0, 0], ["Al", "2c", 0.5, 0, 0.5], ["Al", "4i", 0, 0.3294, 0], ["Al", "4j", 0, 0.1704, 0.5]], "relaxed_in": "r²SCAN", "starting_structure": "a calculated one from the Alexandria database"}, "values": {"plasma_frequency_eV": 5.82, "rms_fermi_velocity_1e5_m_per_s": 8.32, "resistivity_times_mean_free_path_1e-16_ohm_m2": 13.0, "lowest_plasma_frequency_eV": 5.25, "highest_plasma_frequency_eV": 6.29, "resistivity_times_mean_free_path_along_best_axis_1e-16_ohm_m2": 11.6, "resistivity_times_mean_free_path_along_worst_axis_1e-16_ohm_m2": 15.0}, "ground_state": {"method": "r²SCAN", "program": "dft", "energy_above_hull_meV_per_atom": 65, "magnetic_order": "none"}, "notes_on_the_results": {"notes": ["The plasma frequency is 6.29 eV along a, 5.86 along c and 5.25 along b, with a root mean square of 5.82. On their own k-mesh, these sums have 0.31 states per eV and atom at the Fermi level.", "The resistivity times λ is 11.6 × 10⁻¹⁶ Ω m² along a, 12.8 along c and 15.0 along b, with a harmonic mean of 13.0."]}, "run_times": {"this_property": ["r²SCAN single point with band energies (6 atoms, 480 k-points, bands at 136 k-points): 7 s on 4 vCPUs (AMD EPYC).", "r²SCAN single point with band energies, 6 runs (6 atoms, 480 k-points): from 4 s (bands at 320 k-points) to 9 s (bands at 2,299 k-points) on 16 vCPUs (AMD EPYC), summing to 37 s.", "BoltzTraP2, band interpolation and Boltzmann transport, 4 runs (6 atoms, 4 bands): from 14 s (136 irreducible k-points) to 58 s (2,299 irreducible k-points) on 4 vCPUs (Intel Xeon), summing to 1.7 min.", "Together these used 17 vCPU-minutes."]}}